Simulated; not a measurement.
{"formula": "GdRh2", "space_group": "Fd-3m", "property": "relaxed structure and ground state", "method": {"name": "PBE", "program": "dft", "in_general": "The crystal is relaxed with density functional theory in a plane-wave PAW code, using PBE, a GGA functional, with spin. DFT starts from a learned potential's guess (PET-MAD or PET-OMat) where that lies near the starting structure, and from the starting structure too where the guess goes far. A few collinear magnetic orders are tried wherever a moment survives, and the relaxation keeps the starting symmetry unless such an order lowers it. All this is at 0 K, for perfectly ordered crystals, without zero-point energy, spin–orbit coupling, a Hubbard U or long-range dispersion forces."}, "structure": {"origin_choice": 2, "cell": {"a": 7.573}, "sites": [["Gd", "8a", 0.125, 0.125, 0.125], ["Rh", "16d", 0.5, 0.5, 0.5]], "relaxed_in": "PBE", "starting_structure": "a calculated one from the Materials Project", "before_relaxation": {"space_group": "Fd-3m", "origin_choice": 2, "cell": {"a": 7.531}, "sites": [["Gd", "8a", 0.125, 0.125, 0.125], ["Rh", "16d", 0.5, 0.5, 0.5]]}}, "values": {"volume_Å3_per_atom": 18.1, "density_g_per_cm3": 11.11, "formation_energy_eV_per_atom": -0.713, "band_gap_eV": 0.0, "magnetic_order": "ferromagnetic", "net_spin_moment_μB_per_formula_unit": 7.01, "largest_atomic_spin_moment_μB": 6.99}, "notes_on_the_results": {"notes": ["Relaxed GdRh₂: space group Fd-3m, 6 atoms in the primitive cell, 18.10 Å³ per atom, 11.11 g/cm³", "Neighbours: Gd has 12 Rh at 3.14 Å and 4 Gd at 3.28 Å. Rh has 6 Rh at 2.68 Å and 6 Gd at 3.14 Å [icosahedron].", "Formation energy: −0.713 eV per atom, from hcp Gd (space group P6_3/mmc, antiferromagnetic in PBE, unlike the real metal) and fcc Rh (space group Fm-3m).", "Magnetism: ferromagnetic, with a net moment of 7.01 μB per formula unit (μ₀M = 1.505 T). The moments within atomic spheres, whose radii are about 0.4 of each atom's shortest bond and so grow with it, are Gd 6.99, Rh −0.06 μB.", "This is the lowest state found from five collinear starts. On the structure relaxed from parallel spins, rougher runs with fewer k-points give the states these energies in meV per Gd, by the share of Gd–Gd pairs that are opposed: parallel, 0; 3/4 at 3.28 Å, +4.4; 1/4 at 3.28 Å, +5.7; half at 3.28 Å, +7.3; all at 3.28 Å, +9.1. With the full k-points, and relaxed only where that promised a gain, the best other state lies 5.1 meV per Gd higher.", "Band gap (PBE): none, so it is a metal. The density of states at the Fermi level, averaged over about 0.1 eV, is 0.51 per eV per atom. Its spin polarisation is 1%, in favour of the majority spin."]}, "run_times": {"this_calculation": ["PBE single point, 10 runs (spin-polarised): from 5 s (6 atoms, 5×5×5 k-mesh) to 42 s (12 atoms, 256 k-points, light settings) on 4 vCPUs, summing to 2.4 min.", "PBE single point (12 atoms, 512 k-points, spin-polarised): 13 s on 16 vCPUs (AMD EPYC).", "PBE relaxation (6 atoms, 7×7×7 k-mesh, spin-polarised, 5 steps): 23 s on 4 vCPUs (Intel Xeon).", "PBE single point with band energies (6 atoms, 1,024 k-points, bands at 72 k-points, spin-polarised): 34 s on 4 vCPUs (Intel Xeon).", "Together these used 17 vCPU-minutes."]}}